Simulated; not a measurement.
{"title": "PH₂C(CH₃)₃(g) → PHC(CH₃)₃* + H*, at two bonded surface atoms (bare Al and bare As) on AlAs(110)", "sort": "dissociative adsorption", "process": "epitaxy on AlAs from the vapour, or its doping, pretreatment or contamination", "equation": "PH₂C(CH₃)₃(g) → PHC(CH₃)₃* + H*", "surface": "AlAs(110): unreconstructed, and the face of cleavage rather than the usual one of growth. It is clean. The site is two bonded surface atoms (Al and As), which are bare. In the equation, * marks a group on the surface.", "molecules": ["tert-butylphosphine"], "series": [{"series": "dissociative adsorption, as the reaction changes (crystal: AlAs; face: (110); cover of the other sites: none; at two bonded surface atoms (bare Al and bare As))", "what_changes": "the reaction", "here": "PH₂C(CH₃)₃(g) → PHC(CH₃)₃* + H*"}, {"series": "dissociative adsorption, as the crystal changes (reaction: PH₂C(CH₃)₃(g) → PHC(CH₃)₃* + H*; face: (110); cover of the other sites: none; site: two bonded surface atoms)", "what_changes": "the crystal", "here": "AlAs, at two bonded surface atoms (bare Al and bare As)"}, {"series": "dissociative adsorption, as the face changes (reaction: PH₂C(CH₃)₃(g) → PHC(CH₃)₃* + H*; crystal: AlAs; cover of the other sites: none)", "what_changes": "the face", "here": "(110), at two bonded surface atoms (bare Al and bare As)"}], "method": {"slab": "The slab has 5 atomic layers, and was built at the bulk's r²SCAN+rVV10 lattice constants. Its lowest layer is held, as is the underside's ending of H. The top's reconstruction and cover were chosen, and weren't tested against others. For this record DFT relaxed all but the 24 held atoms of the slab's 72 (Al₃₀As₃₀H₁₂), in a periodic cell of 12.02 by 11.33 Å at 90° (1.36 nm²) that is 27.5 Å high. Any DFT that went into making the slab beforehand, as for its lattice constants, was done in our DFT code, another plane-wave PAW code.", "dft": "Plane-wave PAW DFT in VASP 6.6.1, with a cutoff of 500 eV, a 2×2 mesh of k-points shifted from Γ by 0.5 and 0.5 of a step, Gaussian smearing of 0.02 eV and a dipole correction. Each gas is one molecule in a box, at the same cutoff. The PAW datasets are VASP's Al, As_d, C_GW_new, H_GW and P_h, whose projectors are applied in real space on slabs. Structures were converged on r²SCAN+rVV10's own forces, to 0.03 eV/Å unless a doubt says otherwise, by our optimiser, in which a learned potential only chooses the next point. Each energy is then a single point from a fresh start, with its total moment held at a whole number. Where a closed shell on a slab had orbitals that polarise easily, or a narrow gap, a start with opposed moments was tried too, and a triplet if that won, if the gap was narrow or, in r²SCAN+rVV10, if one atom had filled and empty levels close together. A molecule with a small gap was tried at other total moments. Other methods began from r²SCAN+rVV10's moments, and on a slab kept an open shell's total. The lowest state is given, and that search can miss a lower one. The values in HSE06-D3(BJ), rev-vdW-DF2 and RPBE are such single points on r²SCAN+rVV10's structures, and not those methods' own minima or saddles. RPBE has no dispersion term, so can put a state that dispersion binds, as it does a large adsorbed molecule, far too high. Short launches in RPBE start each run, seed its spins, and print the charges of r²SCAN+rVV10's orbitals, which they then hold still. Their energies and forces, of which VASP can warn, aren't used.", "search": "Paths were searched with the potential PET-MAD (PET-MAD-S 1.6, learned from r²SCAN without spin), with D3(BJ) added. From 2 choices of reacting atoms it relaxed 112 poses with the bonds half made, tried to climb from 16 of them to saddles, and drove the bonds from 10 other starts, and found 20 paths, repeats included. The choices were of these sorts: PHC(CH₃)₃ goes to the Al atom and H to the As atom; PHC(CH₃)₃ goes to the As atom and H to the Al atom. 2 of the lowest paths were then tried in DFT. The record gives one that runs downhill from the gas if there is one, and otherwise the lowest, preferring those without side reactions. Each saddle has a negative curvature in DFT, and was followed down on both sides. A lower path, or another reaction altogether, may exist. Any barrier between the gas and the path's start wasn't searched for in DFT.", "zero_point_terms": "They are harmonic, from the vibrations of 10 atoms at and around the reacting bonds, with all the others held. Each is for r²SCAN+rVV10's own states, and needn't suit a method whose value is between others. None is given for a value whose free molecule isn't wholly among those atoms. DFT's are from central differences of 0.03 Å, which soften the turning of an X–H, so that a free H₂'s or HF's reads up to about 200i cm⁻¹. "}, "known_errors": ["This sort of step missed our check against measurements. Against 3 measured activation energies of hydrides' and HCl's sticking on Si(001) and Ge(001), with zero-point terms added and the lowest of our mechanisms for each, r²SCAN+rVV10 was off by 0.33 eV on average (98% of their mean size), and too low in each. On the same structures the error was 0.26 eV (77%) in HSE06-D3(BJ), 0.21 eV (62%) in rev-vdW-DF2, 0.19 eV (57%) in RPBE. An apparent activation energy of sticking is only a rough measure of the saddle's energy from the gas. These checks, and any counts of repeated searches, are from calculations in our DFT code, another code. On our DFT code's structures for 81 cases, VASP's barriers and energies differed from that code's by a mean 0.016 eV in r²SCAN+rVV10 (1.4% of their mean size), by 0.009 eV or less in HSE06-D3(BJ) and RPBE (under 1%), and by 0.031 eV in rev-vdW-DF2 (3%). In the 38 quickest of 64 cases that were repeated whole, r²SCAN+rVV10's values differed by a median 0.013 eV (1%). But three of those searches ended with another path or site, and had values up to fourfold, or 1.5 eV, apart.", "In 94 random steps of this kind, a second search with two to four times the tries found a path more than 0.1 eV lower, or one with no barrier, in 6, where barriers averaged 1.0 eV. Six slower ones hadn't ended, and neither search can find a mechanism that wasn't among its routes.", "In our DFT code, a finer k-mesh moved barriers and reaction energies by under 0.01 eV on average (under 1%), and by 0.17 eV at most.", "Energies are electronic ones, extrapolated to no smearing, with no zero-point, thermal or entropy terms and no spin–orbit coupling. They hold for this slab and coverage, and the slab's size wasn't varied for this case."], "reacting_bonds": {"site_and_mechanism": "PHC(CH₃)₃ goes to the Al atom and H to the As atom", "bonds_to_form": ["P73–Al8", "H87–As4"], "bonds_to_break": ["P73–H87"]}, "outcome": "One saddle was found on the path.", "values": [{"quantity": "barrier", "definition": "The energy of the saddle less that of the adsorbed complex. The path itself starts 0.15 eV above the latter, and no barrier between those two was calculated.", "eV": {"r²SCAN+rVV10": 1.48, "HSE06-D3(BJ)": 1.54, "rev-vdW-DF2": 1.41, "RPBE": 1.41}, "agreement": "The slab's 3 methods with dispersion span 0.13 eV, or 9% of r²SCAN+rVV10's value.", "zero_point_term_to_add_eV": {"r²SCAN+rVV10": -0.12}}, {"quantity": "saddle's energy from the gas", "definition": "The energy of the saddle less that of the reactants apart. It's negative where the saddle lies below the gas's level.", "eV": {"r²SCAN+rVV10": 0.06, "HSE06-D3(BJ)": -0.06, "rev-vdW-DF2": 0.14, "RPBE": 0.91}, "agreement": "The slab's 3 methods with dispersion disagree on the sign, and span 0.20 eV. RPBE, without dispersion, has the same sign as r²SCAN+rVV10."}, {"quantity": "reverse barrier", "definition": "The energy of the saddle less that of the path's end.", "eV": {"r²SCAN+rVV10": 0.6, "HSE06-D3(BJ)": 0.66, "rev-vdW-DF2": 0.61, "RPBE": 0.61}, "agreement": "The slab's 3 methods with dispersion span 0.06 eV, or 10% of r²SCAN+rVV10's value.", "zero_point_term_to_add_eV": {"r²SCAN+rVV10": -0.06}}, {"quantity": "adsorption energy", "definition": "The energy of the adsorbed complex less that of the reactants apart. It's negative where the gas binds, before it reacts. Only places near the reacting sites were searched.", "eV": {"r²SCAN+rVV10": -1.42, "HSE06-D3(BJ)": -1.6, "rev-vdW-DF2": -1.26, "RPBE": -0.5}, "agreement": "The slab's 3 methods with dispersion agree on the sign, and span 0.34 eV, or 24% of r²SCAN+rVV10's value. RPBE, without dispersion, has the same sign as r²SCAN+rVV10."}, {"quantity": "reaction energy", "definition": "The energy of the path's end less that of the reactants apart. It's negative where the step releases energy. The product is the minimum in which this path ends, and may not be the lowest.", "eV": {"r²SCAN+rVV10": -0.54, "HSE06-D3(BJ)": -0.73, "rev-vdW-DF2": -0.46, "RPBE": 0.3}, "agreement": "The slab's 3 methods with dispersion agree on the sign, and span 0.27 eV, or 50% of r²SCAN+rVV10's value. RPBE, without dispersion, has the opposite sign to r²SCAN+rVV10."}, {"quantity": "reaction energy to the lowest product found", "definition": "The same equation's energy, to the lowest product of a separate search over sites and conformers, which a learned potential proposed and DFT relaxed. No path to that product was calculated. This case's series take this value. Its route or site, before it relaxed: PHC(CH₃)₃ goes to the As atom and H to the Al atom. In it As4 is bonded to P73, Al7, Al16 and Al8; Al8 is bonded to H87, As5, As20 and As4; P73 is bonded to H88, C74, As4 and Al1; H87 is bonded to Al8.", "eV": {"r²SCAN+rVV10": -0.91, "HSE06-D3(BJ)": -1.12, "rev-vdW-DF2": -0.87, "RPBE": 0.07}, "agreement": "The slab's 3 methods with dispersion agree on the sign, and span 0.25 eV, or 27% of r²SCAN+rVV10's value. RPBE, without dispersion, has the opposite sign to r²SCAN+rVV10."}], "rate_constants": {"about": "log₁₀ of rates in s⁻¹ over one saddle at one site, by harmonic transition-state theory. Each takes its method's energies, and r²SCAN+rVV10's quantum vibrations of the atoms that the zero-point terms cover, with those under 50 cm⁻¹ raised to that. The spread is that of the methods with dispersion. It isn't the whole error, since tunnelling, other paths, anharmonic motion and the other atoms' entropy are left out. None is given where a barrier is too low for the theory, or from a molecule that the method binds by under 3kT. They haven't been checked against measurements, and aren't rates of growth or etching.", "tables": [{"of": "From the adsorbed complex over the saddle. The molecule can desorb instead, so this doesn't rank gases by how readily they react.", "rates": [{"celsius": 400, "log10_per_second": {"r²SCAN+rVV10": 2.7, "HSE06-D3(BJ)": 2.2, "rev-vdW-DF2": 3.3, "RPBE": 3.3}, "spread_in_decades": 1.1}, {"celsius": 550, "log10_per_second": {"r²SCAN+rVV10": 4.6, "HSE06-D3(BJ)": 4.2, "rev-vdW-DF2": 5.1, "RPBE": 5.1}, "spread_in_decades": 0.9}, {"celsius": 700, "log10_per_second": {"r²SCAN+rVV10": 5.9, "HSE06-D3(BJ)": 5.6, "rev-vdW-DF2": 6.3, "RPBE": 6.3}, "spread_in_decades": 0.7}]}, {"of": "Backwards from the path's end over the saddle.", "rates": [{"celsius": 400, "log10_per_second": {"r²SCAN+rVV10": 8.6, "HSE06-D3(BJ)": 8.1, "rev-vdW-DF2": 8.5, "RPBE": 8.5}, "spread_in_decades": 0.5}, {"celsius": 550, "log10_per_second": {"r²SCAN+rVV10": 9.3, "HSE06-D3(BJ)": 9.0, "rev-vdW-DF2": 9.3, "RPBE": 9.3}, "spread_in_decades": 0.3}, {"celsius": 700, "log10_per_second": {"r²SCAN+rVV10": 9.9, "HSE06-D3(BJ)": 9.5, "rev-vdW-DF2": 9.8, "RPBE": 9.8}, "spread_in_decades": 0.4}]}]}, "notes": ["HSE06-D3(BJ)'s exact exchange is on VASP's coarser grid (PRECFOCK = Fast). "], "states": {"about": "All of these are r²SCAN+rVV10's, unless a key names another method. An atom's number is its place in the cell, and a bonded neighbour is any atom within about 1.3 times the sum of the covalent radii, which at a saddle can be a mere contact. Energies count from the surface before the step, with any arriving gas far away. An imaginary wavenumber is from DFT's curvature along a direction that the optimiser's model gave, so its size is roughly a lower limit. Stiff vibrations are the harmonic ones above 1300 cm⁻¹, of the atoms around the reacting bonds alone. A slab's gap and edges are those of the whole thin slab at its k-points, surface states and underside included, so they aren't the material's own. Those points omit Γ, so they can overstate even the slab's gap, and serve only to compare states. Where a molecule has no bound empty level, its LUMO is a state of its box. The dipole is the whole cell's, and is positive where its positive end is on top. Bader's charges are from VASP's smooth valence density, in basins that critic2 found, and in tests lay up to 0.23 e from those of our DFT code (about 6% of Si's, and 10% of H's). Bader's charges are left out where their basins were doubtful, and on a slab with covalent bonds between like atoms, where their signs can mislead. Hirshfeld's are on another scale, and are usually several times smaller. ", "in_order": [{"state": "the surface before the step", "is": "a minimum", "bonded_neighbours_Å": {"As4": "Al7 2.41, Al8 2.41, Al16 2.46", "Al8": "As5 2.41, As20 2.41, As4 2.41"}, "bader_charges_e": {"As4": -1.83, "Al8": 1.88}, "hirshfeld_charges_e": {"As4": -0.24, "Al8": 0.27}, "gap_eV": {"r²SCAN+rVV10": 1.85, "HSE06-D3(BJ)": 2.2}, "band_edges_from_the_vacuum_eV": {"r²SCAN+rVV10": {"highest_filled": -5.82, "lowest_empty": -3.97}, "HSE06-D3(BJ)": {"highest_filled": -6.0, "lowest_empty": -3.81}}, "dipole_e_Å": 0.06}, {"state": "the arriving gas", "is": "a molecule of PC₄H₁₁", "lengths_Å": {"P73–H87": 1.42}, "stiff_vibrations_per_cm": [2362, 2371], "bonded_neighbours_Å": {"P73": "H87 1.42, H88 1.42, C74 1.88", "H87": "P73 1.42"}, "bader_charges_e": {"P73": 1.29, "H87": -0.46}, "hirshfeld_charges_e": {"P73": 0.07, "H87": -0.02}, "homo_lumo_gap_eV": {"r²SCAN+rVV10": 5.78, "HSE06-D3(BJ)": 6.06}}, {"state": "the adsorbed complex", "is": "a minimum off the path, the lowest that was found with the gas whole, which may lie at another site", "energy_eV": -1.42, "lengths_Å": {"P73–H87": 1.41, "P73–Al8": 2.46, "H88–As11": 2.84}, "stiff_vibrations_per_cm": [2417, 2448], "bonded_neighbours_Å": {"Al8": "As20 2.45, As5 2.45, As4 2.45, P73 2.46", "As11": "Al3 2.41, Al2 2.41, Al23 2.47", "P73": "H87 1.41, H88 1.41, C74 1.86, Al8 2.46", "H87": "P73 1.41", "H88": "P73 1.41"}, "bader_charges_e": {"Al8": 1.98, "As11": -1.86, "P73": 1.14, "H87": -0.43, "H88": -0.42, "sum over the atoms from the gas": -0.02}, "hirshfeld_charges_e": {"Al8": 0.18, "As11": -0.25, "P73": 0.21, "H87": 0.01, "H88": 0.0}, "gap_eV": {"r²SCAN+rVV10": 1.87, "HSE06-D3(BJ)": 2.23}, "dipole_e_Å": 0.77}, {"state": "the path's start", "is": "a minimum", "energy_eV": -1.27, "lengths_Å": {"P73–Al8": 2.48, "H87–As4": 3.16, "P73–H87": 1.41}}, {"state": "the saddle", "is": "a saddle", "energy_eV": 0.06, "lengths_Å": {"P73–Al8": 2.37, "H87–As4": 1.69, "P73–H87": 1.91}, "angles_deg": {"H87–P73–Al8": 76, "P73–H87–As4": 119}, "imaginary_wavenumber_per_cm": 690, "stiff_vibrations_per_cm": [2383], "bonded_neighbours_Å": {"As4": "H87 1.69, Al7 2.40, Al16 2.44, Al8 2.50", "Al8": "P73 2.37, As20 2.44, As5 2.45, As4 2.50", "P73": "H88 1.42, C74 1.89, Al8 2.37", "H87": "As4 1.69"}, "bader_charges_e": {"As4": -1.52, "Al8": 1.99, "P73": 0.31, "H87": 0.01, "sum over the atoms from the gas": -0.45}, "hirshfeld_charges_e": {"As4": -0.17, "Al8": 0.19, "P73": 0.05, "H87": -0.01}, "gap_eV": {"r²SCAN+rVV10": 1.79, "HSE06-D3(BJ)": 2.16}, "dipole_e_Å": 0.37}, {"state": "the path's end", "is": "a minimum", "energy_eV": -0.54, "lengths_Å": {"P73–Al8": 2.34, "H87–As4": 1.51, "P73–H87": 3.51}, "stiff_vibrations_per_cm": [2199, 2356], "bonded_neighbours_Å": {"As4": "H87 1.51, Al7 2.43, Al16 2.46, Al8 2.55", "Al8": "P73 2.34, As5 2.45, As20 2.51, As4 2.55", "P73": "H88 1.42, C74 1.90, Al8 2.34", "H87": "As4 1.51"}, "bader_charges_e": {"As4": -1.15, "Al8": 1.97, "P73": 0.15, "H87": -0.19, "sum over the atoms from the gas": -0.84}, "hirshfeld_charges_e": {"As4": -0.08, "Al8": 0.2, "P73": -0.04, "H87": -0.01}, "gap_eV": {"r²SCAN+rVV10": 1.62, "HSE06-D3(BJ)": 2.11}, "dipole_e_Å": 0.1}]}, "structures": {"about": "Positions in Å of the reacting groups and the atoms that hold them, with the vacuum along +z. The slab is periodic in its plane, so two bonded atoms may be printed a cell apart. The minima and saddles are r²SCAN+rVV10's.", "the path's start": "As4 1.99 3.97 15.47; As5 6.01 3.99 15.50; Al7 0.00 5.15 14.83; Al8 4.01 5.35 15.13; Al16 2.00 2.79 13.34; As20 4.01 7.00 13.33; P73 3.69 6.16 17.45; C74 4.76 7.06 18.69; C75 6.22 6.85 18.31; H76 6.86 7.34 19.05; H77 6.49 5.79 18.28; H78 6.44 7.30 17.33; C79 4.39 8.54 18.67; H80 5.06 9.08 19.35; H81 4.50 8.97 17.68; H82 3.36 8.70 19.01; C83 4.48 6.47 20.08; H84 5.07 7.02 20.82; H85 3.42 6.56 20.35; H86 4.76 5.42 20.14; H87 3.53 4.90 18.07; H88 2.40 6.69 17.69", "the saddle": "As4 2.00 4.17 15.21; As5 6.00 4.00 15.49; Al7 -0.11 5.24 14.81; Al8 4.10 5.53 15.22; Al16 2.01 2.66 13.29; As20 4.02 7.04 13.31; P73 3.39 5.79 17.47; C74 4.37 6.70 18.80; C75 5.86 6.47 18.53; H76 6.45 6.93 19.34; H77 6.11 5.41 18.49; H78 6.17 6.94 17.59; C79 4.04 8.19 18.75; H80 4.63 8.72 19.51; H81 4.29 8.62 17.77; H82 2.98 8.37 18.95; C83 3.98 6.12 20.16; H84 4.54 6.64 20.95; H85 2.92 6.24 20.36; H86 4.22 5.05 20.22; H87 2.43 4.25 16.85; H88 2.23 6.59 17.36", "the path's end": "As4 2.02 4.24 15.13; As5 6.02 3.96 15.53; Al7 -0.17 5.24 14.81; Al8 4.17 5.56 15.49; Al16 2.00 2.71 13.20; As20 4.02 6.96 13.41; P73 3.52 5.99 17.70; C74 4.72 7.02 18.75; C75 6.15 6.75 18.29; H76 6.86 7.25 18.98; H77 6.38 5.68 18.29; H78 6.33 7.15 17.29; C79 4.39 8.51 18.67; H80 5.11 9.08 19.26; H81 4.43 8.87 17.64; H82 3.39 8.71 19.06; C83 4.56 6.54 20.20; H84 5.23 7.11 20.85; H85 3.53 6.70 20.55; H86 4.79 5.48 20.30; H87 1.80 3.28 16.27; H88 2.53 6.98 17.41"}, "run_times": ["relaxations with the learned potential PET-MAD and D3(BJ) (72 atoms): 24 s on 8 vCPUs (AMD EPYC).", "search for the step's paths with the learned potential PET-MAD and D3(BJ) (88 atoms): 1,816 s on 16 vCPUs (AMD EPYC).", "r²SCAN+rVV10 relaxation in VASP, with the learned potential PET-MAD choosing the steps, 7 runs (72 to 88 atoms): 697 to 1,666 s each on 32 vCPUs (AMD EPYC, Intel Xeon).", "r²SCAN+rVV10 single point in VASP, after a rough start in RPBE, 10 runs (72 to 88 atoms): 351 to 1,451 s each on 32 vCPUs (AMD EPYC, Intel Xeon).", "r²SCAN+rVV10 relaxation of a molecule in VASP, with the learned potential PET-MAD choosing the steps (16 atoms): 2,331 s on 8 vCPUs (AMD EPYC).", "r²SCAN+rVV10 single point of a molecule in VASP, after a rough start in RPBE (16 atoms): 212 s on 8 vCPUs (Intel Xeon).", "r²SCAN+rVV10 search for saddles and their ends in VASP, with the learned potential PET-MAD choosing the steps (88 atoms): 7,540 s on 32 vCPUs (AMD EPYC).", "rev-vdW-DF2 single point of a molecule in VASP, after a rough start in RPBE (16 atoms): 79 s on 8 vCPUs (AMD EPYC).", "RPBE single point of a molecule in VASP, after a rough start in RPBE (16 atoms): 47 s on 8 vCPUs (AMD EPYC).", "HSE06-D3(BJ) single point of a molecule in VASP, after a rough start in RPBE (16 atoms): 49 s on 8 vCPUs (AMD EPYC).", "rev-vdW-DF2 single point in VASP, after a rough start in RPBE, 5 runs (72 to 88 atoms): 672 to 844 s each on 32 vCPUs (AMD EPYC, Intel Xeon).", "RPBE single point in VASP, after a rough start in RPBE, 5 runs (72 to 88 atoms): 429 to 624 s each on 32 vCPUs (AMD EPYC, Intel Xeon).", "HSE06-D3(BJ) single point in VASP, after a rough start in RPBE, 5 runs (72 to 88 atoms): 2,005 to 4,994 s each on 32 vCPUs (AMD EPYC, Intel Xeon).", "r²SCAN+rVV10 force constants by finite differences in VASP, 4 runs (72 to 88 atoms): 4,753 to 9,334 s each on 32 vCPUs (AMD EPYC, Intel Xeon).", "r²SCAN+rVV10 force constants by finite differences in VASP (16 atoms): 1,170 s on 8 vCPUs (AMD EPYC).", "search for the lowest product with the learned potential PET-MAD and D3(BJ) (88 atoms): 201 s on 16 vCPUs (Intel Xeon)."]}